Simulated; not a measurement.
{"material": "amorphous GeO₂", "defect": "interstitial F", "method": "These results are calculated by density functional theory, in the hybrid HSE06 unless a key names another functional. The film is modelled by 6 periodic cells, with no surface, which were chosen from 11 for a low energy and a wide gap. First the learned potential PET-MAD-S 1.6 quenched them from the melt at about 60 K/ps, with springs to keep hot anions from pairing. r²SCAN then aged each by keeping whichever of over 100 local disturbances lowered it, and r²SCAN+rVV10 relaxed it to zero stress. Plain r²SCAN then relaxed its atoms once more. Each site is a random hollow of a cell. The film only relaxes about the defect, and isn't melted or annealed with it, so an impurity that was there during growth may be bonded otherwise. The search can move the defect by a bond or more, and to another place at each charge. Our plane-wave PAW DFT code relaxed each charge at fixed volume and spin, first in r²SCAN (500 eV) from distorted starts and from the neighbouring charges' structures, and then in HSE06 (450 eV) from the best of those, at the k-point (¼, ¼, ¼), with Γ too for the band edges. Spin–orbit coupling and zero-point motion are left out. Charged cells have Kumagai and Oba's correction, and vertical levels that of Gake et al., both in our own code, with the film's dielectric constants from perturbation theory in r²SCAN, at Γ in one to three of its cells.", "known_error": "In our tests, mostly on vacancies, H and main-group guests in oxides and nitrides, a site's thermodynamic level in HSE06 moved by 0.05 eV in VASP at the same structures (root mean square), by 0.2 in a cell four times as large, and by 0.2 with 60% more starts, which moved a mean of six sites by 0.1. Most hardly moved, and a few by 1 eV or more. Those starts moved HSE06's vertical levels by 0.4 eV, and formation energies in both HSE06 and r²SCAN by 0.2, apart from two sites in Si₃N₄. Where we compared them, HSE06's gaps of such cells lay from about 1.5 eV under measured ones (SiO₂ and AlN) to about 1 over (Nb₂O₅), so whether a level near an edge is in a real film's gap isn't settled.", "check_against_measurements": "In HSE06, eleven vertical levels in amorphous oxides were 0.9 eV from measured absorption, photoemission and detrapping energies (root mean square), which misses our bar of 0.6, though an absorption also has the attraction that these leave out. The error in a change was 1.2 eV, against 2.1 for predicting none. HSE06's thermodynamic levels in two silicate glasses failed against redox potentials in melts: under 80% of pairs were in order, and changes were worse than predicting none. A melt compensates each charge and these cells don't, and the errors follow the defect's charge, by about 1 eV for each unit.", "definitions": "A level is the Fermi level at which two relaxed charges are equal in energy, whatever barrier lies between them. A vertical level keeps the atoms of its first charge, and has no attraction between electron and hole. Each method's edges are its own highest filled and lowest empty levels of the same cell with nothing added. They can be tail states, and they and the film's own traps can lie on the miscoordinated atoms that a fast quench leaves. U is the level at which a charge gains an electron less that at which it loses one. It is given only at sites where every carrier is on or beside the defect, so its mean needn't be the difference of the mean levels. A carrier counts as spread if under about half of it lies in a sphere of 15 atoms' volume. So small a cell can't hold a shallow, hydrogen-like state. A state with no unpaired electron is spin-restricted. Each method has its own state of each charge, which is the lowest that it found, except that one with a spread carrier has to be 0.7 eV lower to count, and one with a carrier trapped elsewhere 0.5 eV. Charges that weren't tried can be lower, as the film itself can trap further carriers. A bond is any contact within 0.45 Å of the covalent radii's sum that no third atom bridges at over 80°. Formation energies have the Fermi level at the method's own valence edge, and exchange atoms with F₂ molecules. They leave out what the glass itself gained, where undoing the defect shows a gain. An atom's spin or share is that in its Voronoi cell.", "charges_tried": ["0", "−1"], "site": "5 of 6", "place_angstrom": [-0.25, 6.89, 7.26], "the_host_cells_atoms_by_number_of_bonds_in_r2scan": {"Ge": {"4": 36}, "O": {"2": 72}}, "structure_before_relaxing_made_from_the_r2scan_host": {"lattice_angstrom": [[12.326, -0.205, -0.277], [-0.206, 11.805, -0.128], [-0.279, -0.127, 11.4]], "positions_angstrom": {"Ge1": [4.34, 6.1, 3.84], "Ge2": [3.3, 0.14, 9.24], "Ge3": [2.19, 4.35, 8.9], "Ge4": [5.08, 2.06, 2.57], "Ge5": [4.16, 5.97, 7.0], "Ge6": [8.89, 7.92, 3.61], "Ge7": [11.45, 9.47, 8.55], "Ge8": [5.05, 1.23, 6.77], "Ge9": [4.36, 2.43, 10.8], "Ge10": [7.1, 5.72, 4.65], "Ge11": [1.97, 9.57, 7.82], "Ge12": [6.59, 3.94, 7.17], "Ge13": [1.63, 4.59, 3.51], "Ge14": [11.07, 9.94, 3.8], "Ge15": [8.91, 7.89, 9.43], "Ge16": [0.25, 2.47, 1.56], "Ge17": [8.96, 4.91, 8.85], "Ge18": [4.72, 11.15, 3.91], "Ge19": [4.97, 8.71, 7.75], "Ge20": [1.49, 6.27, 11.2], "Ge21": [6.52, 8.93, 5.05], "Ge22": [4.21, 7.78, 1.2], "Ge23": [-0.07, 11.8, -0.16], "Ge24": [9.91, 2.14, 8.42], "Ge25": [1.78, 11.07, 4.94], "Ge26": [0.57, 1.84, 8.25], "Ge27": [-0.16, 6.57, 2.27], "Ge28": [1.33, 9.04, 0.97], "Ge29": [6.85, 10.15, 9.62], "Ge30": [10.08, 4.5, 0.68], "Ge31": [7.22, 1.48, 10.13], "Ge32": [10.77, -0.15, 6.56], "Ge33": [2.85, 2.35, 4.96], "Ge34": [10.52, 0.23, 1.87], "Ge35": [8.05, 2.21, 1.78], "Ge36": [7.4, 8.48, 0.58], "O37": [3.23, 10.33, 4.32], "O38": [3.37, 3.57, 9.93], "O39": [3.03, 5.42, 2.92], "O40": [0.95, 1.52, 0.26], "O41": [9.11, 6.57, 8.31], "O42": [0.83, 5.72, 1.1], "O43": [0.9, 7.92, 10.92], "O44": [11.26, 3.22, 0.68], "O45": [4.82, 0.31, 2.57], "O46": [10.51, 10.1, 7.22], "O47": [8.13, 7.38, 10.91], "O48": [8.25, 8.95, 4.89], "O49": [11.92, 1.11, 2.44], "O50": [7.26, 4.5, 8.68], "O51": [7.61, 4.64, 5.91], "O52": [4.96, 4.43, 6.87], "O53": [0.27, 5.69, 3.72], "O54": [1.84, 3.76, 5.03], "O55": [7.19, -0.01, 9.24], "O56": [3.48, 6.52, 0.2], "O57": [4.59, 0.12, 8.04], "O58": [5.86, 2.55, 9.88], "O59": [3.05, 9.11, 1.33], "O60": [0.45, 8.76, 8.11], "O61": [2.81, 5.73, 8.04], "O62": [5.49, 0.42, 5.3], "O63": [8.57, 6.21, 3.86], "O64": [5.26, 9.51, 9.26], "O65": [1.95, 0.91, 4.52], "O66": [11.51, 1.82, 9.05], "O67": [6.77, 2.4, 2.94], "O68": [8.04, 8.41, 2.18], "O69": [6.19, 7.2, 5.11], "O70": [1.93, 1.17, 9.05], "O71": [0.47, 10.14, 4.3], "O72": [5.85, 9.59, 6.51], "O73": [3.6, 6.4, 5.4], "O74": [4.69, 7.49, 2.85], "O75": [10.52, 8.55, 9.69], "O76": [5.76, 5.04, 3.75], "O77": [10.76, 0.04, 0.12], "O78": [9.85, 3.79, 7.83], "O79": [0.74, 10.65, 0.89], "O80": [4.7, 2.92, 1.1], "O81": [6.48, 2.19, 7.13], "O82": [3.96, 0.72, 10.73], "O83": [5.35, 7.01, 7.78], "O84": [0.32, 8.25, 2.21], "O85": [8.77, 2.19, 9.74], "O86": [7.5, 10.12, -0.07], "O87": [5.73, 8.04, 0.39], "O88": [-0.04, 0.96, 6.87], "O89": [5.91, 9.89, 3.72], "O90": [9.18, 1.11, 2.51], "O91": [10.6, 8.24, 3.83], "O92": [9.54, 0.94, 7.18], "O93": [7.43, 1.29, 0.43], "O94": [7.95, 9.15, 8.67], "O95": [2.52, 10.31, 9.31], "O96": [3.27, 8.54, 7.31], "O97": [9.59, 4.95, 10.46], "O98": [1.19, 3.42, 7.83], "O99": [1.78, 10.89, 6.68], "O100": [1.07, 5.17, 9.96], "O101": [1.54, 3.29, 2.34], "O102": [10.51, 5.95, 1.6], "O103": [3.54, 2.09, 6.54], "O104": [10.4, 10.38, 2.26], "O105": [-0.26, 11.12, 9.6], "O106": [10.32, 11.2, 4.77], "O107": [8.61, 3.82, 1.36], "O108": [4.12, 2.75, 3.84], "F109": [-0.25, 6.89, 7.26]}}, "gap_in_hse06_ev": 5.19, "gap_in_r2scan_ev": 3.9, "levels": [{"charges": "0/−1", "above_valence_edge_in_hse06_ev": 1.71, "below_conduction_edge_in_hse06_ev": 3.49, "above_valence_edge_in_r2scan_ev": 0.79, "notes_on_hse06": ["Here the spin changes on the atoms beside the F, and hardly on the F itself."]}], "vertical_levels": [{"from_charge": "0", "to_charge": "−1", "above_valence_edge_in_hse06_ev": 4.5, "below_conduction_edge_in_hse06_ev": 0.69}], "states_in_hse06": [{"charge": "0", "unpaired_electrons": 1, "carriers": "on or beside the defect", "lowest_of_the_charges_tried_at_fermi_levels": "below 1.71 eV", "formation_energy_in_hse06_ev": -0.37, "formation_energy_in_r2scan_ev": -0.58, "bonds_of_the_added_F": "Ge at 1.73 Å", "atoms_with_most_spin": [{"atom": "O106", "spin": 0.96, "from_the_added_atom_angstrom": 2.8, "bonds": "Ge at 1.77 Å"}], "unpaired_electrons_tried_in_either_method": [1], "starts": {"HSE06": 1, "r²SCAN": 24}, "largest_force_ev_per_angstrom": 0.021, "relaxed_positions_of_atoms_that_moved_over_0.15_angstrom": {"Ge6": [8.96, 7.63, 3.4], "Ge14": [11.75, 9.22, 3.3], "Ge18": [5.03, 11.16, 3.96], "Ge20": [1.41, 6.21, 11.4], "Ge21": [6.78, 8.85, 5.02], "Ge25": [1.99, 11.02, 4.78], "Ge27": [-0.46, 6.59, 2.47], "Ge30": [10.05, 4.34, 0.62], "Ge32": [10.68, -0.01, 6.61], "Ge34": [10.62, 0.04, 2.08], "Ge35": [8.1, 2.0, 1.82], "O37": [3.59, 10.38, 4.53], "O39": [2.91, 5.5, 3.02], "O42": [0.68, 5.85, 1.31], "O45": [4.96, 0.25, 2.61], "O46": [10.45, 10.24, 7.26], "O48": [8.51, 8.67, 4.75], "O53": [0.15, 5.67, 3.84], "O56": [3.41, 6.43, 0.36], "O61": [2.79, 5.8, 8.17], "O62": [5.78, 0.49, 5.3], "O63": [8.47, 5.99, 3.7], "O68": [8.08, 8.29, 2.06], "O71": [1.0, 10.19, 3.63], "O72": [6.06, 9.53, 6.46], "O76": [5.65, 4.98, 3.85], "O77": [10.81, -0.15, 0.32], "O88": [-0.13, 1.09, 6.87], "O89": [6.21, 9.91, 3.74], "O90": [9.17, 0.85, 2.56], "O91": [10.73, 7.63, 3.28], "O92": [9.47, 1.03, 7.33], "O93": [7.43, 1.14, 0.47], "O95": [2.49, 10.36, 9.16], "O96": [3.31, 8.64, 7.17], "O99": [1.61, 10.79, 6.46], "O100": [1.07, 5.08, 10.16], "O102": [10.35, 5.76, 1.59], "O104": [10.54, 10.21, 2.54], "O106": [9.92, 11.57, 4.82], "O107": [8.65, 3.58, 1.31], "F109": [-0.81, 9.49, 5.3]}}, {"charge": "−1", "unpaired_electrons": 0, "lowest_of_the_charges_tried_at_fermi_levels": "above 1.71 eV", "formation_energy_in_hse06_ev": 1.34, "formation_energy_in_r2scan_ev": 0.21, "correction_included_in_hse06_ev": 0.2, "bonds_of_the_added_F": "Ge at 1.73 Å", "unpaired_electrons_tried_in_either_method": [0], "starts": {"HSE06": 1, "r²SCAN": 22}, "largest_force_ev_per_angstrom": 0.008, "relaxed_positions_of_atoms_that_moved_over_0.15_angstrom": {"Ge3": [2.18, 4.48, 9.05], "Ge6": [8.96, 7.6, 3.26], "Ge13": [1.41, 4.65, 3.57], "Ge14": [11.1, 9.73, 4.06], "Ge16": [0.11, 2.44, 1.67], "Ge19": [5.05, 8.75, 7.56], "Ge20": [1.26, 6.27, 11.43], "Ge21": [6.72, 8.88, 4.88], "Ge23": [-0.08, 11.72, 0.07], "Ge27": [-0.44, 6.77, 2.52], "Ge28": [1.41, 9.05, 1.12], "Ge34": [10.49, 0.07, 2.14], "Ge36": [7.29, 8.34, 0.42], "O39": [2.83, 5.48, 3.02], "O40": [0.86, 1.48, 0.41], "O42": [0.45, 5.8, 1.24], "O43": [0.83, 7.95, 11.08], "O46": [10.51, 10.43, 7.55], "O47": [8.06, 7.33, 10.72], "O48": [8.44, 8.73, 4.55], "O49": [11.83, 1.11, 2.6], "O52": [4.88, 4.44, 7.02], "O53": [0.05, 5.69, 3.86], "O56": [3.26, 6.44, 0.39], "O61": [2.8, 5.85, 8.18], "O63": [8.47, 5.98, 3.71], "O64": [5.3, 9.54, 9.08], "O68": [7.89, 8.12, 2.01], "O71": [0.49, 10.22, 4.08], "O72": [6.06, 9.54, 6.37], "O76": [5.6, 5.01, 3.79], "O77": [10.76, -0.15, 0.39], "O79": [0.78, 10.65, 1.14], "O84": [0.68, 8.14, 2.42], "O86": [7.37, 10.0, -0.14], "O87": [5.64, 7.83, 0.28], "O88": [0.0, 1.12, 6.88], "O90": [9.11, 1.01, 2.61], "O91": [10.69, 7.84, 3.21], "O92": [9.57, 1.09, 7.11], "O96": [3.33, 8.65, 7.15], "O98": [1.21, 3.54, 7.95], "O100": [1.01, 5.16, 10.13], "O101": [1.36, 3.36, 2.39], "O102": [10.31, 5.93, 1.64], "O104": [10.3, 10.23, 2.55], "O105": [-0.12, 11.02, 9.87], "F109": [-1.19, 8.95, 5.76]}}]}